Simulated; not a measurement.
{"formula": "Ca2(CN2)F2", "space_group": "P-3m1", "property": "relaxed structure and formation energy", "method": {"name": "r²SCAN", "program": "dft", "known_error": "On compounds other than oxides and halides in our tests, it missed measured formation enthalpies by 0.06 eV per atom and volumes by 1.6% on average. Its competing phases and elements may have used any of our builds. Put on one zero, their energies agreed within 0.13 meV per atom in nine of ten, but about one magnetic run in fifty ended in another state."}, "notes": ["A learned potential took the relaxation's first steps, and DFT finished it. No distortion of lower symmetry was looked for, except any that an order of spins or orbitals brings, so the crystal may be unstable against one.", "The hull is built from a list of measured and predicted phases of these elements, in the same method. Most of those were relaxed by a learned potential and then loosely by DFT, which in a few left the potential's cell as it was.", "The formation energy is relative to fcc Ca, graphite, N₂ molecules and F₂ molecules.", "Our list of phases has no other structure of this formula, so none was compared.", "The gap in r²SCAN is typically 20 to 30% too narrow, by our tests."], "structure": {"cell": {"a": 3.751, "c": 8.11}, "sites": [["Ca", "2d", "1/3", "2/3", 0.3005], ["C", "1a", 0, 0, 0], ["N", "2c", 0, 0, 0.1514], ["F", "2d", "1/3", "2/3", 0.5953]], "relaxed_in": "r²SCAN", "before_relaxation": {"source": "a calculated one, made by putting other elements into a structure from the Materials Project or the Crystallography Open Database and relaxing it with the learned potential PET-OMat", "space_group": "P-3m1", "cell": {"a": 3.805, "c": 8.161}, "sites": [["Ca", "2d", "1/3", "2/3", 0.2994], ["C", "1a", 0, 0, 0], ["N", "2c", 0, 0, 0.1517], ["F", "2d", "1/3", "2/3", 0.5967]]}}, "values": {"formation_energy_eV_per_atom": -2.394, "energy_above_hull_meV_per_atom": 11, "cohesive_energy_eV_per_atom": 5.7, "band_gap_eV": 4.54, "gap_is_direct": true, "least_direct_gap_eV": 4.54, "density_g_per_cm3": 2.66, "volume_Å3_per_atom": 14.12, "magnetic_order": "none", "dimensions_of_bonding": 3, "is_polar": false, "nearest_neighbours_Å": {"C–N": 1.23, "Ca–F": 2.32}, "neighbours": {"Ca": "4 F (3 at 2.32 and 1 at 2.39 Å) and 3 N at 2.48 Å", "C": "2 N at 1.23 Å (180° apart)", "N": "1 C at 1.23 Å and 3 Ca at 2.48 Å", "F": "4 Ca (3 at 2.32 and 1 at 2.39 Å)"}, "shortest_distances_of_other_pairs_Å": {"Ca–Ca": 3.75}, "lowest_mixture_of_other_formulas": [{"formula": "CaCN2", "space_group": "R-3m", "share_of_atoms": 0.571, "formation_energy_eV_per_atom": -1.025, "structure_is_from": "the Materials Project"}, {"formula": "CaF2", "space_group": "Fm-3m", "share_of_atoms": 0.429, "formation_energy_eV_per_atom": -4.245, "structure_is_from": "the Materials Project"}], "energy_above_that_mixture_meV_per_atom": 11}, "notes_on_the_results": {"notes": ["Through its 3 N and 4 F, Ca shares edges with 9 Ca. That count leaves out C.", "No moments survive from a start with parallel spins.", "The band gap is direct, at Γ."]}, "run_times": {"relaxation_and_ground_state": ["r²SCAN single point, 2 runs (7 atoms): 6 s (108 k-points, spin-polarised) and 7 s (450 k-points) on 4 vCPUs (AMD EPYC).", "r²SCAN relaxation (7 atoms, 108 k-points, 5 steps): 8 s on 4 vCPUs (AMD EPYC).", "r²SCAN single point with band energies, 2 runs (7 atoms, 108 k-points): 5 s (bands at 4 k-points) and 10 s (bands at 99 k-points) on 4 vCPUs (AMD EPYC).", "Together these used 2.4 vCPU-minutes."]}}